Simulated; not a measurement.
{"property": "capture of carriers at a defect's level", "host": "Hf₀.₅Zr₀.₅O₂ in hafnia's polar orthorhombic form, with Hf and Zr in alternate (001) planes", "formula": "HfZrO4", "space_group": "Pc", "defect": "F on a site of O next to Si on a site of Hf", "symbol": "F_O–Si_Hf", "level": "(-1/-2)", "lies_on": "site 1 of O's 4 kinds (1 Hf and 2 Zr at a mean 2.11 Å in the crystal)", "method": "Every value is calculated by DFT, and not measured, in our plane-wave PAW DFT code. Each is under its method's name: the screened hybrid HSE06; DD-r²SCAN, which is r²SCAN with a share of 1/ε∞ = 0.205 of unscreened exact exchange; the middle-range hybrid HISS; or plain r²SCAN, whose gap is too narrow. The cell has 144 sites, on r²SCAN's lattice, with one mean-value k-point and smooth cutoffs centred on 510 eV (HSE06 and HISS) and 570 eV (DD-r²SCAN and r²SCAN). Each charge's start came from a search of many sites, shapes and spins in r²SCAN and HSE06, on an earlier build. HSE06 relaxed those starts. To find two states that a downhill path joins, one charge's structure is then given the other charge and relaxed. Each method relaxed both states at those spins, and followed each along the line through the minima, with closed shells kept unpolarised. Lower electronic states were searched for at both minima's structures, and not at the other points. The points take a looser SCF tolerance than the default, which moved a test's energy by under 0.2 meV. Where the carrier leaves its orbital on the defect, the difference of the two curves is extended as a straight line. Levels have Kumagai and Oba's correction (Phys. Rev. B 89, 195205), and count from that method's own band edges. The ions beyond the cell are added, as a second vibration that a point charge displaces, to the relaxation energies, Huang–Rhys factors, light, barriers and cross-sections. Cross-sections follow Alkauskas, Yan and Van de Walle (Phys. Rev. B 90, 075202), on each method's anharmonic curves. All take HSE06's electron–phonon coupling with the bands within 26 meV of the edge, uncorrected for the cell's charge, and a point charge's Sommerfeld factor at HSE06's harmonic mean mass. That analysis is by our own code. There is no spin–orbit coupling, dispersion term, vibrational entropy or narrowing of the gap by vibrations.", "lab_check": {"result": "This kind missed most of the marks that were set before it was compared with measurements. Only its levels passed. The figures are HSE06's, mostly for Si, Ge and GaN, and no gate oxide or silicon nitride was checked.", "levels": "Passed in HSE06 and DD-r²SCAN, and missed in the other two. 55 of 57 were found, and missed by 0.13 eV on average (10% of the gap), and by up to 0.67. DD-r²SCAN's missed by 0.13, HISS's by 0.18 and r²SCAN's by 0.28. Differences within a host missed by 0.14 eV, which is 90% of their mean size, though those over 0.2 eV had the right sign in 93% of pairs. The only three in oxides (Ga₂O₃ and ZnO) were all about 0.4 eV too shallow (34 to 71% of their depth). HSE06's gaps of GaN and AlN are 8% too narrow, and the other hybrids' 5 to 16% too wide. Oxides' gaps may be further off.", "relaxation_energies": "Missed. 20 were too large by 0.17 eV on average (53% of the measured mean), as an offset and not a factor, and the other hybrids' were larger still. In GaN about 0.07 eV of that comes from how the measured ones are defined. Changes within a host were good to 28%, and those over 0.1 eV had the right sign in 96% of pairs. Ten phonon energies were 37% too low, largely as they leave out the ions beyond the cell.", "light": "Missed. All 16 energies were too low, by 0.45 eV on average (17%; DD-r²SCAN's missed by 12% and HISS's by 11%) and by up to 1.3 in ZnO, though changes over 0.2 eV within a host all had the right sign. Ten widths in GaN were within 11% on average, but their order was unreliable.", "cross_sections": "Missed badly. 30 of 44 got a value. The 16 that release under three times their relaxation energy were off by a median factor of 10, and by up to 10⁵. The other 14 were off by a median factor of about 6,000, and by up to 10¹⁰ or more, nearly all too low, as were all 7 at attractive centres.", "barriers": "Missed. The cross-sections' own had a value for only 11, which missed by 0.02 eV on average, or as much as their size. Of the 16 classical barriers on the curves, 8 were under 0.1 eV, and the rest were 0.12 to 2.3 eV. So a high barrier or a small cross-section here doesn't show that the real capture is slow."}, "known_error": "A random sample, of 69 levels of 25 defects, was repeated in HSE06 in a cell about twice as large, at one k-point. In gaps over 2 eV the levels moved by 0.3% of the gap on average, the relaxation energies by 1.5% of their mean and the barriers by 5% of theirs. In narrower gaps those were 1.3%, 7% and 27%, the last mostly in a few cases. Cross-sections typically moved under twofold, but at worst by over 10⁵ (in Ge). By the later, fuller set of those repeats, about one in nine distances between the minima, and one in seven Huang–Rhys factors, moved by 10% or more. Searching 26 crossings in all coordinates changed their barriers by about 20% of their mean, and lowered 5 by over 0.1 eV. In a small cell, VASP's HSE06 repeated 172 sums of the two relaxation energies to 0.3% of their mean in the wider gaps, and to 0.5% in the narrower. In one more it ended in another electronic state, and was 55% higher. A barrier that rests on an extended curve is rough. Searching 61 defects again, with three times the random moves, found a lower state at 7 of their 183 stable charges (4%).", "definitions": "Q is the mass-weighted distance along the straight line from the higher charge's minimum (x = 0) to the lower's (x = 1). A charge's relaxation energy is its energy at the other's structure above its own minimum. Its phonon energy is from the cell's curvature along Q about that minimum, and its Huang–Rhys factor counts the phonons in its relaxation. A barrier on the curves is the least classical energy at which the two states meet, with the carrier at its band's edge. Tunnelling or a crossing off the line can make a real activation energy far lower, and a repulsive centre's field adds to it. Marcus's is (released − λ)²/4λ, for the mean relaxation energy λ, where the two are within twofold. A capture is inverted if it releases more than the final charge's relaxation energy. Light's energies are vertical ones, between the level and that band's edge. They're given where they lie in the gap and both charges keep the carrier on the defect, and don't show that it glows. A width is at half height, for a Gaussian. It takes one vibration along the line for all those in the cell, and so is narrower than they would give wherever soft and stiff ones both take part. A cross-section is for direct capture by many phonons alone, into one final structure, and is the coefficient over √(3kT/m), with the density-of-states mass. It leaves out capture through excited or hydrogen-like states, other vibrations, Auger capture and light, so a real one can be far larger. The carrier is taken to be in its band, though many oxides trap holes by themselves. A host's atom between the sites, with an empty site beside it, has sometimes just swung aside by about 1 Å, with its bonds whole. A small v is a vacancy.", "notes_with_values_in_HSE06_unless_they_name_another_method": ["In this host HSE06 traps a hole with no defect, about 0.35 eV from its band's edge. So a defect binds one only by as much as its level is deeper than that.", "Some of these results are doubtful; see the notes after them."], "band_gap_eV": {"HSE06": 5.62, "DD-r²SCAN": 6.33, "HISS": 6.49, "r²SCAN": 4.47}, "level_above_valence_band_eV": {"HSE06": 4.71, "DD-r²SCAN": 5.05, "HISS": 5.36, "r²SCAN": 3.87}, "distance_between_the_minima_u½Å": {"HSE06": 2.61, "DD-r²SCAN": 2.62, "HISS": 2.61, "r²SCAN": 2.51}, "longest_move_of_an_atom_Å": {"HSE06": 0.14, "DD-r²SCAN": 0.14, "HISS": 0.14, "r²SCAN": 0.13}, "part_of_each_relaxation_energy_from_ions_beyond_the_cell_eV": 0.29, "states": [{"charge": -1, "net_spin_μB": 0, "structure_in_HSE06": "One F lies between the sites, with 2 Zr at 2.16 to 2.19 Å, 1 Hf at 2.38 Å, 5 O at 2.38 to 2.71 Å and 1 Si at 2.71 Å. One Si lies between the sites, with 2 O at 1.62 to 1.66 Å. A 7-fold site of Hf is empty, 2.89 Å from the F and 1.03 Å from the Si. A 3-fold site of O is empty, 1.04 Å from the F and 1.74 Å from the Si. The two empty sites are 2.13 Å apart. Those two atoms are 2.71 Å apart.", "relaxation_energy_eV": {"HSE06": 0.91, "DD-r²SCAN": 0.94, "HISS": 0.98, "r²SCAN": 0.84}, "phonon_energy_meV": {"HSE06": 28, "DD-r²SCAN": 28, "HISS": 29, "r²SCAN": 27}, "Huang_Rhys_factor": {"HSE06": 26.0, "DD-r²SCAN": 26.0, "HISS": 27.0, "r²SCAN": 24.0}}, {"charge": -2, "net_spin_μB": 1, "structure_in_HSE06": "One F lies between the sites, with 2 Zr at 2.16 to 2.18 Å, 1 Hf at 2.38 Å, 6 O at 2.39 to 2.78 Å and 1 Si at 2.70 Å. One Si lies between the sites, with 2 O at 1.67 to 1.73 Å. A 7-fold site of Hf is empty, 2.86 Å from the F and 1.00 Å from the Si. A 3-fold site of O is empty, 1.04 Å from the F and 1.75 Å from the Si. The two empty sites are 2.13 Å apart. Those two atoms are 2.70 Å apart.", "relaxation_energy_eV": {"HSE06": 0.83, "DD-r²SCAN": 0.87, "HISS": 0.92, "r²SCAN": 0.74}, "phonon_energy_meV": {"HSE06": 27, "DD-r²SCAN": 28, "HISS": 29, "r²SCAN": 26}, "Huang_Rhys_factor": {"HSE06": 24.0, "DD-r²SCAN": 25.0, "HISS": 26.0, "r²SCAN": 21.0}}], "electron_capture": {"reaction": "F_O–Si_Hf(-1) + e⁻ → F_O–Si_Hf(-2)", "centre": "repulsive", "energy_released_eV": {"HSE06": 0.91, "DD-r²SCAN": 1.28, "HISS": 1.13, "r²SCAN": 0.6}, "barrier_rests_on_an_extended_curve_in": "HSE06, DD-r²SCAN and HISS", "barrier_on_the_curves_eV": {"HSE06": 0.0, "DD-r²SCAN": 0.05, "HISS": 0.01, "r²SCAN": 0.01}, "Marcus's_barrier_eV": {"HSE06": 0.0, "DD-r²SCAN": 0.04, "HISS": 0.01, "r²SCAN": 0.01}, "emitted_light_eV": {"HSE06": 0.08, "DD-r²SCAN": 0.41, "HISS": 0.21}, "absorbed_light_that_frees_the_carrier_eV": {"HSE06": 1.82, "DD-r²SCAN": 2.22, "HISS": 2.11, "r²SCAN": 1.44}, "direct_multiphonon_cross_section_at_300_K_cm²": {"HSE06": 8.5e-16, "DD-r²SCAN": 2.4e-16, "HISS": 6.2e-16, "r²SCAN": 6.5e-16}, "its_range_among_the_hybrids_in_decades": 0.5, "in_HSE06": {"coupling_eV_per_u½Å": 0.051, "coupling_taken_at": "F_O–Si_Hf(-2)", "Sommerfeld_factor_at_300_K": 0.015, "coefficient_at_300_K_cm³_per_s": 7.4e-09, "cross_section_cm²": {"150 K": 2.7e-16, "450 K": 1.3e-15}, "its_activation_energy_near_300_K_eV": 0.03}}, "hole_capture": {"reaction": "F_O–Si_Hf(-2) + h⁺ → F_O–Si_Hf(-1)", "centre": "attractive", "energy_released_eV": {"HSE06": 4.71, "DD-r²SCAN": 5.05, "HISS": 5.36, "r²SCAN": 3.87}, "barrier_on_the_curves_eV": {"HSE06": "over 2.5", "DD-r²SCAN": "over 2.5", "HISS": "over 2.5", "r²SCAN": "over 2.5"}, "Marcus's_barrier_eV": {"HSE06": "over 2.5", "DD-r²SCAN": "over 2.5", "HISS": "over 2.5", "r²SCAN": "over 2.5"}, "emitted_light_eV": {"HSE06": 3.8, "DD-r²SCAN": 4.11, "HISS": 4.38, "r²SCAN": 3.03}, "its_width_at_0_K_eV": {"HSE06": 0.48, "DD-r²SCAN": 0.48, "HISS": 0.49, "r²SCAN": 0.46}, "absorbed_light_that_frees_the_carrier_eV": {"HSE06": 5.54, "DD-r²SCAN": 5.93, "HISS": 6.29}, "doubts_on_the_cross_section": "In HSE06 the capture releases over three times its relaxation energy, where one vibration gives far too little, and other routes usually take over. An attractive centre often captures much faster through its hydrogen-like states.", "direct_multiphonon_cross_section_at_300_K_cm²": {"HSE06": "under 1e-24", "DD-r²SCAN": "under 1e-24", "HISS": "under 1e-24", "r²SCAN": "under 1e-24"}, "in_HSE06": {"coupling_eV_per_u½Å": 0.006, "coupling_taken_at": "F_O–Si_Hf(-1)", "Sommerfeld_factor_at_300_K": 18.0}}, "agreement_between_methods": {"the_level_lies": {"in the gap's upper half": "HSE06, DD-r²SCAN, HISS and r²SCAN"}, "the_lower_barrier_on_the_curves_is": {"the electron's": "HSE06, DD-r²SCAN, HISS and r²SCAN"}, "the_electron's_capture_is": {"inverted": "HSE06, DD-r²SCAN and HISS", "not inverted": "r²SCAN"}, "the_hole's_capture_is": {"inverted": "HSE06, DD-r²SCAN, HISS and r²SCAN"}, "range_of_λ_among_the_hybrids_as_percent_of_its_mean": 9}, "atoms_in_HSE06": {"orbital_that_takes_the_carrier": "By Löwdin's projections at x = 0.5 and one k-point, which can make like atoms differ, it has 50% on Si1 (mostly p), 13% on Zr1 (mostly d) and 8% on Hf2 (mostly d), and 3% on the half of the atoms that is furthest from the defect.", "bonds_and_near_distances_that_change_most_Å_from_-1_to_-2": ["O11–Zr1 2.159 → 2.247", "Zr4–O2 2.231 → 2.144", "O12–Hf2 2.141 → 2.212", "Zr5–O10 2.147 → 2.075", "O2–Si1 1.660 → 1.726", "Zr3–O1 2.166 → 2.100"], "columns": "atom | place at x = 0, in Å from the defect's middle | move to x = 1, in Å | moments at x = 0 and 1, in μB | Bader charges likewise", "nearest_atoms": ["F1 | 0.07 0.01 1.61 | -0.02 -0.05 -0.03 | 0.00 0.00 | -0.83 -0.83", "Si1 | -0.06 0.34 -1.07 | 0.02 -0.03 -0.01 | 0.00 0.45 | 1.78 1.32", "O1 | -1.19 0.94 -2.06 | 0.00 0.07 -0.02 | 0.00 0.05 | -1.56 -1.55", "O2 | 1.36 0.41 -1.93 | 0.04 0.01 -0.10 | 0.00 0.04 | -1.57 -1.56", "Zr1 | -0.65 2.04 1.41 | 0.07 -0.02 -0.07 | 0.00 0.11 | 2.70 2.62", "Zr2 | 2.10 -0.76 1.44 | -0.02 -0.03 -0.01 | 0.00 0.01 | 2.72 2.71", "O3 | -1.75 -1.68 0.11 | -0.03 -0.05 0.04 | 0.00 0.02 | -1.32 -1.32", "O4 | 1.06 -2.00 0.18 | 0.02 -0.08 0.03 | 0.00 0.02 | -1.34 -1.34", "O5 | 0.93 -2.15 -2.54 | 0.03 -0.04 -0.02 | 0.00 0.01 | -1.35 -1.35", "Hf1 | -0.23 -0.65 3.88 | -0.01 0.01 -0.01 | 0.00 0.00 | 2.79 2.78", "O6 | 1.61 0.25 3.40 | -0.01 0.00 -0.02 | 0.00 0.00 | -1.37 -1.37", "O7 | -1.15 1.11 3.34 | 0.01 0.00 -0.03 | 0.00 0.00 | -1.36 -1.37", "O8 | 0.83 -2.11 2.69 | -0.01 -0.01 0.02 | 0.00 0.00 | -1.38 -1.38", "O9 | -2.00 -1.82 -2.57 | -0.01 -0.01 0.00 | 0.00 0.01 | -1.32 -1.32", "O10 | 0.98 3.02 0.11 | 0.04 0.13 0.03 | 0.00 0.03 | -1.40 -1.39", "Hf2 | 2.42 2.11 -1.16 | -0.10 -0.04 0.04 | 0.00 0.10 | 2.76 2.71", "Zr3 | -0.58 2.06 -3.81 | -0.01 -0.01 0.01 | 0.00 0.02 | 2.73 2.72", "Zr4 | 2.00 -0.72 -3.74 | -0.01 0.00 0.00 | 0.00 0.02 | 2.75 2.74", "O11 | -1.84 3.38 2.60 | 0.01 0.01 -0.01 | 0.00 0.00 | -1.38 -1.39", "Zr5 | 2.02 4.40 1.38 | 0.03 0.04 0.02 | 0.00 0.01 | 2.73 2.72", "O12 | 3.62 3.37 0.08 | 0.01 -0.01 0.01 | 0.00 0.00 | -1.39 -1.39"]}, "curves_in_HSE06": {"columns": "x | Q in u½Å | the cell's energy in eV above its own minimum, of F_O–Si_Hf(-1) | of F_O–Si_Hf(-2). Brackets mark a point that the curve leaves out, as one charge's electrons are changing their state there or before it, and a dash one that wasn't obtained.", "points": ["-2.00 | -5.20 | 2.602 | –", "-1.47 | -3.84 | 1.403 | –", "-0.97 | -2.53 | 0.604 | (1.623)", "-0.47 | -1.23 | 0.142 | (1.091)", "0.00 | 0.00 | 0.000 | 0.548", "0.25 | 0.65 | 0.039 | 0.317", "0.50 | 1.30 | 0.156 | 0.144", "0.75 | 1.95 | 0.350 | 0.037", "1.00 | 2.61 | 0.621 | 0.000", "1.49 | 3.89 | 1.373 | 0.147", "1.99 | 5.19 | 2.434 | 0.607", "2.49 | 6.50 | 3.808 | 1.406", "3.02 | 7.87 | 5.562 | 2.605"]}, "repeats": {"HSE06_in_96_sites_at_one_k_point": {"level_above_valence_band_eV": 4.71, "distance_u½Å": 2.44, "relaxation_energies_eV": [0.9, 0.84], "barriers_eV": {"electron": 0.0, "hole": "over 2.5"}, "sum_of_that_cell's_own_two_relaxation_energies_at_those_structures_eV": {"HSE06 in our DFT code": 1.086, "HSE06 in VASP 6.6.1, at 600 eV": 1.087, "the RPA on HSE06's orbitals, in our DFT code, for which one k-point is rough, above all in a narrow gap": 1.099}}, "HSE06_in_312_sites_at_one_k_point": {"level_above_valence_band_eV": 4.72, "distance_u½Å": 2.6, "relaxation_energies_eV": [0.9, 0.82], "barriers_eV": {"electron": 0.0, "hole": "over 2.5"}, "cross_sections_at_300_K_cm²": {"electron": 5.2e-16, "hole": "under 1e-24"}}, "electron's_barrier_in_HSE06_by_a_search_in_all_coordinates_eV": "0.00, by extrapolation"}, "host_crystal": {"primitive_cell_Å": ["0.0000 5.0511 0.0000", "-0.0077 0.0000 5.0781", "5.2654 0.0000 -0.0080"], "supercell_matrix": [[-2, 1, -1], [1, -2, -1], [-1, -2, 1]], "nearest_image_Å": 12.5, "means_over_directions_in_r²SCAN": {"optical_permittivity": 4.88, "static_permittivity": 23.6, "mean_longitudinal_optical_phonon_meV": 83}, "masses_of_one_band_and_valley_in_HSE06": {"electron": {"density_of_states": 1.8, "harmonic_mean": 1.8}, "hole": {"density_of_states": 2.5, "harmonic_mean": 1.7}}}, "notes_on_the_results": {"notes_with_values_in_HSE06_unless_they_name_another_method": ["This F_O–Si_Hf(-1) lies 0.42 eV above the lowest that was found at that charge, which lies on site 3 of O's 4 kinds (2 Hf and 2 Zr at a mean 2.19 Å in the crystal). The level between the two charges' lowest states, which needs a change of site, is at 5.12 eV from the valence band's edge.", "In F_O–Si_Hf(-1), F has left its site.", "In F_O–Si_Hf(-1), Si has left its site.", "In F_O–Si_Hf(-2), F has left its site."]}, "run_times": ["HSE06 relaxation and search for lower electronic states in our DFT code, 4 runs (144 atoms): 27 to 49 s each on one H100.", "HSE06 in our DFT code: both charges' relaxations, the points of both curves, and the searches for lower electronic states, 3 runs (96 to 312 atoms): 137 to 717 s each on one H100.", "HSE06 relaxation of the perfect supercell, and band edges in the primitive cell, in our DFT code, 2 runs (96 to 144 atoms): 12 to 24 s each on one H200.", "HSE06 electron–phonon couplings with the band edges in our DFT code, 2 runs (144 to 312 atoms): 137 to 710 s each on one H100.", "DD-r²SCAN in our DFT code: both charges' relaxations, the points of both curves, and the searches for lower electronic states (144 atoms): 275 s on one H100.", "DD-r²SCAN relaxation of the perfect supercell, and band edges in the primitive cell, in our DFT code (144 atoms): 31 s on one H200.", "HISS in our DFT code: both charges' relaxations, the points of both curves, and the searches for lower electronic states (144 atoms): 270 s on one H100.", "HISS relaxation of the perfect supercell, and band edges in the primitive cell, in our DFT code (144 atoms): 34 s on one H200.", "r²SCAN in our DFT code: both charges' relaxations, the points of both curves, and the searches for lower electronic states (144 atoms): 1,363 s on 32 vCPUs (AMD EPYC 9755).", "r²SCAN relaxation of the perfect supercell, and band edges in the primitive cell, in our DFT code (144 atoms): 30 s on 32 vCPUs (AMD EPYC).", "HSE06 relaxation of the perfect supercell, and band edges in the primitive cell, in our DFT code (312 atoms): 29 s on one H100.", "HSE06 search for the two states' crossing in all coordinates, in our DFT code (144 atoms): 114 s on one H100.", "two points in the RPA on HSE06's orbitals in our DFT code, in the small cell, 2 runs (96 atoms): 232 to 1,027 s each on one H100."]}